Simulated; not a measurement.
{"formula": "TaWO4", "space_group": "Cmmm", "property": "magnetic ground state among collinear orders", "method": {"name": "r²SCAN+U (U = 3 eV on W)", "program": "dft", "known_error": "On oxides and halides with a U in our tests, it told rightly whether a magnet has a net moment or is an antiferromagnet in 158 of 184, missed measured ordered moments by 0.3 μB on average, and gave an order to 10 of 11 that really have none."}, "notes": ["The moments are spins alone, and a site's is that within a sphere whose radius is about 0.4 of its atom's shortest bond. That holds only a third to three quarters of a 4d or 5d ion's spin.", "The values with spin–orbit coupling rest on a further run, with no atom moved and the spins started along c. All the others leave it out.", "The gap in r²SCAN+U may be too narrow, but a U on Mo or W can also open a gap in a crystal that is really a metal.", "The magnetic orders were compared without spin–orbit coupling, which is strong on W, and can change which is lowest."], "caution": "Some of these results are doubtful; see the notes after them.", "values": {"magnetic_order": "antiferromagnetic", "kind_of_order_is_decided_in_this_method": true, "net_moment_μB_per_formula_unit": 0.0, "site_moments_μB": {"W": [1.46, -1.46]}, "with_spin_orbit": {"sizes_of_spin_moments_μB": {"W": 1.43}}, "without_it_on_the_same_k_points": {"sizes_of_spin_moments_μB": {"W": 1.46}}, "list_of_orders": [{"order": "the ground state's order (spins opposed in all of the W–W pairs at 3.18 Å, none at 4.76 Å and none at 6.68 Å)", "energy_meV_per_magnetic_atom": -100}, {"order": "spins opposed in all of the W–W pairs at 3.18 Å, half at 4.76 Å and none at 6.68 Å", "energy_meV_per_magnetic_atom": -98}, {"order": "spins opposed in all of the W–W pairs at 3.18 Å, half at 4.76 Å and all at 6.68 Å", "energy_meV_per_magnetic_atom": -98}, {"order": "spins opposed in all of the W–W pairs at 3.18 Å, all at 4.76 Å and none at 6.68 Å", "energy_meV_per_magnetic_atom": -94}, {"order": "parallel spins", "energy_meV_per_magnetic_atom": 0}]}, "structure": {"cell": {"a": 6.777, "b": 6.823, "c": 3.116}, "sites": [["Ta", "2a", 0, 0, 0], ["W", "2c", 0.5, 0, 0.5], ["O", "4g", 0.2887, 0, 0], ["O", "4j", 0, 0.1869, 0.5]], "relaxed_in": "r²SCAN+U (U = 3 eV on W)", "starting_structure": "a calculated one from the Alexandria database"}, "ground_state": {"method": "r²SCAN+U", "program": "dft", "energy_above_hull_meV_per_atom": 76}, "notes_on_the_results": {"notes": ["By their coarse meshes of k-points, the list's energies can be several meV off.", "Two compounds that might be among its lowest competing phases, W₈O₂₁ (from the Materials Project, space group Pbam, with 116 atoms in its primitive cell) and W₂₅O₇₃ (from the Materials Project, space group P2/c, with 196 atoms in its primitive cell), went uncalculated, so the energy above the hull may be too low.", "The lowest calculated mixture of competing phases rests on the fitted energy of W, with which that metal's compounds are usually off by 0.1 eV for each of its atoms, and seldom by over 0.3. Alloys and other metal-rich compounds of W are left out in r²SCAN+U, and one of them might lower the mixture.", "Spins are opposed in all of the W–W pairs at 3.12 Å. The spins form alternating (001) layers, 3.1 Å apart.", "This is the lowest state found from 11 collinear starts. The list's distances and energies, per W, are from rougher runs with fewer k-points, on the structure relaxed from parallel spins. With the two compared states relaxed and with the full k-points, this state lies 131 meV per W below parallel spins. The list leaves out further states, from −53 up. In the list, the state at 0 is a metal.", "A U works against bonds between atoms of Mo or W, and favours moments in their place: in our tests with r²SCAN, it removed the pairs of MoO₂'s measured structure, and took the real La₂Mo₂O₇ from 9 to 67 meV per atom above the hull. Here such atoms have moments and lie near enough to bond, so those moments, the structure and any gap may be false, and the crystal may seem more stable than it is."]}}